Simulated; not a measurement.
{"formula": "La2MgSi3", "space_group": "Fmmm", "property": "electric field gradients and quadrupole couplings", "method": {"name": "r²SCAN", "program": "dft", "known_error": "In our tests on 74 crystals, 83 quadrupole couplings of various elements lay typically 10% from the measured ones, and within 25% four times in five, though small ones can be far off."}, "notes": ["The gradients are for atoms at rest. Vzz is the tensor's principal value of largest size. A coupling is the size of eQVzz/h, for the isotope's tabulated quadrupole moment Q (Stone, IAEA, INDC(NDS)-0833, 2021). A site's number counts its element's sites in the structure's order."], "caution": "Some of these results are doubtful; see the notes after them.", "structure": {"cell": {"a": 8.537, "b": 8.887, "c": 14.728}, "sites": [["La", "8f", 0.25, 0.25, 0.25], ["La", "8h", 0, 0.2418, 0], ["Mg", "8i", 0, 0, 0.3349], ["Si", "8i", 0, 0, 0.1617], ["Si", "16n", 0.2422, 0, 0.0805]], "relaxed_in": "r²SCAN", "starting_structure": "a calculated one from the Alexandria database"}, "values": {"sites": {"La1": {"Vzz_1e21_V_per_m2": 4.09, "asymmetry": 0.03, "Vzz_axis": "along b", "isotope": "139La", "quadrupole_coupling_size_MHz": 20.4, "highest_NQR_line_MHz": 4.37}, "La2": {"Vzz_1e21_V_per_m2": 1.99, "asymmetry": 0.52, "Vzz_axis": "along b", "isotope": "139La", "quadrupole_coupling_size_MHz": 9.9, "highest_NQR_line_MHz": 2.06}, "Mg": {"Vzz_1e21_V_per_m2": 0.76, "asymmetry": 0.32, "isotope": "25Mg", "quadrupole_coupling_size_MHz": 3.64, "highest_NQR_line_MHz": 1.07}, "Si1": {"Vzz_1e21_V_per_m2": 2.22, "asymmetry": 0.06}, "Si2": {"Vzz_1e21_V_per_m2": 2.87, "asymmetry": 0.49}}}, "ground_state": {"method": "r²SCAN", "program": "dft", "energy_above_hull_meV_per_atom": 69, "magnetic_order": "none"}, "notes_on_the_results": {"notes": ["At Mg, Si1 and Si2, a coarser mesh of k-points may change the gradient by up to a quarter, or by 0.04 × 10²¹ V/m² where it is small."]}, "run_times": {"this_property": ["r²SCAN single point with electric field gradients, 2 runs (12 atoms): 7 s (360 k-points) and 13 s (720 k-points) on 16 vCPUs (AMD EPYC)."]}}